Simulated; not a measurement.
{"formula": "Mg2Ag6Zn3", "space_group": "C2/m", "property": "relaxed structure and formation energy", "method": {"name": "r²SCAN", "program": "dft", "known_error": "On alloys and other crystals with few anions or none in our tests, it missed measured formation enthalpies by 0.05 eV per atom and volumes by 1.5% on average. Its competing phases and elements may have used any of our builds. Put on one zero, their energies agreed within 0.13 meV per atom in nine of ten, but about one magnetic run in fifty ended in another state."}, "notes": ["A learned potential took the relaxation's first steps, and DFT finished it. No distortion of lower symmetry was looked for, except any that an order of spins or orbitals brings, so the crystal may be unstable against one.", "The hull is built from a list of measured and predicted phases of these elements, in the same method. Most of those were relaxed by a learned potential and then loosely by DFT, which in a few left the potential's cell as it was.", "In our tests the cohesive energies of 22 transition metals missed by 0.4 eV per atom on average, and a compound carries its elements' errors in proportion.", "The states at the Fermi level are averaged over about 0.1 eV.", "A label such as Ag1 counts that element's sites, in the structure's order.", "The formation energy is relative to hcp Mg, fcc Ag and hcp Zn.", "Our list of phases has no other structure of this formula, so none was compared."], "values": {"formation_energy_eV_per_atom": -0.056, "energy_above_hull_meV_per_atom": 57, "cohesive_energy_eV_per_atom": 2.33, "band_gap_eV": 0.0, "states_at_fermi_level_per_eV_per_atom": 0.28, "unenhanced_sommerfeld_coefficient_mJ_per_K2_per_mol_of_atoms": 0.65, "density_g_per_cm3": 7.96, "volume_Å3_per_atom": 16.91, "magnetic_order": "none", "dimensions_of_bonding": 3, "is_polar": false, "nearest_neighbours_Å": {"Ag–Zn": 2.63, "Mg–Zn": 2.73}, "neighbours": {"Mg": "4 Zn (2 at 2.73 to 2.96 and 2 at 3.36 to 3.40 Å) and 8 Ag (2 at 2.75, 4 at 2.85 and 2 at 2.89 Å)", "Ag1": "4 Zn (2 at 2.77 and 2 at 2.82 Å), 4 Mg at 2.85 Å and 4 Ag (2 at 2.96 and 2 at 3.08 Å)", "Ag2": "4 Zn at 2.63 to 3.05 Å, 2 Mg at 2.75 and 2.89 Å and 6 Ag at 2.80 to 3.15 Å", "Zn1": "8 Ag (4 at 2.63 and 4 at 2.91 Å), 2 Zn at 2.77 Å and 2 Mg at 3.36 Å", "Zn2": "8 Ag at 2.65 to 3.05 Å, 2 Mg at 2.73 and 2.96 Å and 1 Zn at 2.77 Å"}, "lowest_mixture_of_other_formulas": [{"formula": "MgAg3", "space_group": "Cmcm", "share_of_atoms": 0.48, "formation_energy_eV_per_atom": -0.13, "structure_is_by_analogy": true}, {"formula": "Ag6Zn7", "space_group": "R-3m", "share_of_atoms": 0.335, "formation_energy_eV_per_atom": -0.052, "structure_is_from": "Alexandria"}, {"formula": "Mg2AgZn3", "space_group": "R-3m", "share_of_atoms": 0.185, "formation_energy_eV_per_atom": -0.176, "structure_is_from": "Alexandria"}], "energy_above_that_mixture_meV_per_atom": 57}, "structure": {"cell": {"a": 6.133, "b": 7.342, "c": 8.406, "beta": 100.55}, "sites": [["Mg", "4i", 0.2653, 0, 0.1845], ["Ag", "4g", 0, 0.2717, 0], ["Ag", "8j", 0.1051, 0.2978, 0.3572], ["Zn", "2c", 0, 0, 0.5], ["Zn", "4i", 0.1831, 0, 0.8263]], "relaxed_in": "r²SCAN", "before_relaxation": {"source": "a calculated one from the Alexandria database", "space_group": "C2/m", "cell": {"a": 6.233, "b": 7.373, "c": 8.548, "beta": 101.15}, "sites": [["Mg", "4i", 0.2643, 0, 0.183], ["Ag", "4g", 0, 0.2733, 0], ["Ag", "8j", 0.1045, 0.298, 0.3562], ["Zn", "2c", 0, 0, 0.5], ["Zn", "4i", 0.1802, 0, 0.8267]]}}, "notes_on_the_results": {"notes": ["No lower state came from starting with parallel spins."]}, "run_times": {"relaxation_and_ground_state": ["The learned potential PET-MAD, first guess at the structure, which DFT may not use (11 atoms): 9 s on 4 vCPUs (AMD EPYC).", "r²SCAN single point, 2 runs (11 atoms): 16 s (192 k-points, light settings) and 21 s (50 k-points, spin-polarised) on 4 vCPUs (AMD EPYC).", "r²SCAN single point, 3 runs (11 atoms): from 9 s (192 k-points, spin-polarised, light settings) to 16 s (540 k-points) on 16 vCPUs (AMD EPYC), summing to 34 s.", "r²SCAN relaxation, 2 runs (11 atoms): 17 s (216 k-points, 7 steps) and 20 s (540 k-points, 4 steps) on 16 vCPUs (AMD EPYC).", "r²SCAN single point with band energies (11 atoms, 252 k-points, bands at 320 k-points): 19 s on 16 vCPUs (AMD EPYC).", "Together these used 27 vCPU-minutes."]}}